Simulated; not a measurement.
{"formula": "C9H24Ga2N2", "space_group": "P2/c", "property": "orbital make-up of the electronic states", "method": {"name": "r²SCAN+rVV10, with Löwdin's projections of the states", "program": "our DFT code", "known_error": "In our tests on 61 crystals, our DFT code and VASP agreed within 0.05 eV on a centre and 1 point on a share nine times in ten, but another choice of orbitals often changes a share by 10 to 60% of itself, and typically moves a centre by 0.1 eV, or by 0.3 for an early metal's d and 0.7 for a metal's p."}, "notes": ["Our DFT code projects the states on free atoms' orbitals, made orthogonal by Löwdin's method, and our own script averages over energy, so counts and shares are approximate.", "A shell's centre is the mean energy of the middle 80% of its filled states, over all its element's atoms, and its marks are the means around their 10% and 90% points. Its count includes its share of the bonds, so a formally empty shell has one too.", "Energies are from the valence-band top, and states are counted down to −12 eV, or −17 for Ga 4s. A shell may have gaps between its marks, so its centre is a mean and needn't be a level. Weight in a distant band can pull a mark far out, and the centre too.", "The shares of the highest filled and the lowest empty state are means over any states that are degenerate with them. Those within 0.3 eV can differ, since a flatter band nearby can outweigh that state.", "The remaining notes are on the crystal's structure and ground state.", "In a crystal of molecules, the gap in r²SCAN+rVV10 was typically 35 to 45% narrower than by G₀W₀ in our tests."], "caution": "Some of these results are doubtful; see the notes after them.", "structure": {"cell": {"a": 7.586, "b": 7.204, "c": 12.528, "beta": 114.56}, "sites": [["N", "4g", 0.1711, 0.1941, 0.2909], ["H", "4g", -0.0057, 0.0154, 0.6773], ["H", "4g", 0.1639, 0.3291, 0.8151], ["H", "4g", 0.1655, 0.2819, 0.6205], ["H", "4g", 0.1797, 0.0796, 0.5454], ["H", "4g", 0.1972, 0.2907, 0.9616], ["H", "4g", 0.2249, 0.2154, 0.1397], ["H", "4g", 0.2685, 0.4211, 0.2236], ["H", "4g", 0.3815, 0.3984, 0.9327], ["H", "4g", 0.3454, 0.003, 0.4188], ["H", "4g", 0.3795, 0.2338, 0.6027], ["H", "4g", 0.3655, -0.01, 0.2824], ["H", "4g", 0.4728, 0.1786, 0.3798], ["Ga", "4g", 0.1125, 0.3669, 0.4096], ["C", "2e", 0, 0.0728, 0.25], ["C", "4g", 0.1687, 0.3046, 0.1895], ["C", "4g", 0.2245, 0.3883, 0.9034], ["C", "4g", 0.2214, 0.2262, 0.5594], ["C", "4g", 0.3494, 0.0842, 0.3465]], "relaxed_in": "r²SCAN+rVV10", "starting_structure": "a measured one from the Crystallography Open Database"}, "values": {"filled_shells": {"N 2p": {"electrons_per_atom": 3.2, "centre_eV": -4.48, "lower_mark_eV": -8.6, "upper_mark_eV": -0.8}, "H 1s": {"electrons_per_atom": 0.7, "centre_eV": -5.14, "lower_mark_eV": -11.0, "upper_mark_eV": -2.3}, "Ga 4s": {"electrons_per_atom": 0.9, "centre_eV": -4.87, "lower_mark_eV": -11.3, "upper_mark_eV": -3.3}, "Ga 4p": {"electrons_per_atom": 1.3, "centre_eV": -2.01, "lower_mark_eV": -10.2, "upper_mark_eV": -0.1}, "C 2p": {"electrons_per_atom": 3.3, "centre_eV": -3.57, "lower_mark_eV": -6.8, "upper_mark_eV": -0.2}}, "shares_within_0.3_eV_of_the_valence_band_top_percent": {"C 2p": 65, "Ga 4p": 17, "H 1s": 8, "N 2p": 4, "the rest": 5}, "shares_within_0.3_eV_of_the_conduction_band_bottom_percent": {"H 1s": 37, "Ga 4p": 10, "Ga 4s": 3, "C 2p": 2, "N 2p": 1, "the rest": 47}, "shares_of_the_highest_filled_state_percent": {"C 2p": 63, "Ga 4p": 17, "H 1s": 9, "N 2p": 7, "the rest": 5}, "shares_of_the_lowest_empty_state_percent": {"H 1s": 39, "Ga 4p": 8, "Ga 4s": 3, "N 2p": 1, "C 2p": 1, "the rest": 48}}, "ground_state": {"method": "r²SCAN+rVV10", "program": "our DFT code", "energy_above_hull_meV_per_atom": 160, "magnetic_order": "none"}, "notes_on_the_results": {"notes": ["What a shell has below the lowest energy that is counted, as in the 2s bands of N, O and F, is left out, so its count can be short. That limit may run through a band here, so the marks and centres of H 1s and Ga 4p may depend on it.", "The rest of the states lies in shells that aren't named, such as most elements' outer s, or in no orbital, as between the atoms. At the conduction-band bottom it is so large that the named shells are a poor description.", "The remaining notes are on the crystal's structure and ground state.", "Its volume ends 7% smaller than in the measured structure from which it began. The calculation leaves out thermal and zero-point expansion."]}, "run_times": {"this_property": ["Our DFT code, r²SCAN+rVV10 single point with density of states (74 atoms, 48 k-points, 320-point k-mesh for the density of states): 1.8 min on 16 vCPUs (AMD EPYC)."]}}